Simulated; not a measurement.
{"formula": "Ag2CuPO4", "space_group": "P1", "property": "band gap", "method": {"name": "HSE06, without phonons or spin–orbit coupling, but for the values that name the coupling", "program": "dft", "known_error": "In our tests on 80 compounds of Cu or Ag, HSE06 missed the measured gap by 0.35 eV on average, and was usually too narrow."}, "notes": ["HSE06's band edges were sought on its k-mesh, at points where the ground state's bands lie at or near their edges, and where its own levels pointed to a narrower gap. So a place that symmetry doesn't fix is usually taken from those bands, and is only rough.", "Coordinates of k are in the reciprocal axes of the conventional cell.", "The remaining notes are on the crystal's structure and ground state.", "r²SCAN binds monovalent Cu in oxides too weakly against divalent Cu and the metal, by about 0.1 eV for each Cu atom in our test against measurement. So it makes Cu₂O unstable against CuO and Cu, though the real one is stable."], "structure": {"cell": {"a": 4.943, "b": 4.941, "c": 5.217, "alpha": 63.92, "beta": 63.77, "gamma": 84.57}, "sites": [["Ag", "1a", 0, 0, 0], ["Ag", "1a", 0.2493, 0.817, 0.4754], ["Cu", "1a", 0.3914, 0.6081, 0.032], ["P", "1a", 0.6972, 0.2441, 0.5153], ["O", "1a", 0.0062, 0.4254, 0.3734], ["O", "1a", 0.4409, 0.3694, 0.7192], ["O", "1a", 0.6313, 0.2416, 0.2531], ["O", "1a", 0.7284, 0.9109, 0.7309]], "relaxed_in": "r²SCAN", "starting_structure": "a calculated one from the Alexandria database"}, "values": {"band_gap_eV": 1.63, "gap_type": "indirect", "valence_top_at": "near k = (−0.32, 0.5, 0.13)", "conduction_bottom_at": "Γ", "least_direct_gap_eV": 2.22, "least_direct_gap_at": "Γ", "band_gap_with_spin_orbit_eV": 1.6}, "ground_state": {"method": "r²SCAN", "program": "dft", "energy_above_hull_meV_per_atom": 67, "band_gap_eV": 0.68, "magnetic_order": "none"}, "notes_on_the_results": {"notes": ["The gap with spin–orbit coupling is HSE06's, less the 0.03 eV that the coupling takes from the gap in r²SCAN on this structure."]}, "run_times": {"this_property": ["HSE06 single point with band energies (8 atoms, 175 k-points, bands at 2 k-points): 26 s on 16 vCPUs (AMD EPYC).", "r²SCAN+SOC single point with band energies (8 atoms, 175 k-points, with a search for the band edges over many further k-points): 26 s on 16 vCPUs (AMD EPYC).", "Together these used 14 vCPU-minutes.", "Of these, the runs added for a study of the band edges with spin–orbit coupling (methods run: r²SCAN+SOC) used 6.9 vCPU-minutes.", "A calculation may also rest on runs that weren't added for it."]}}